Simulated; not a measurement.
{"formula": "LiPuVF6", "space_group": "P-31c", "property": "magnetic ground state among collinear orders", "method": {"name": "r²SCAN+U (U = 1 eV on Pu and 1 eV on V)", "program": "dft", "known_error": "On oxides and halides with a U in our tests, it told rightly whether a magnet has a net moment or is an antiferromagnet in 158 of 184, missed measured ordered moments by 0.3 μB on average, and gave an order to 10 of 11 that really have none."}, "notes": ["The moments are spins alone, and a site's is that within a sphere whose radius is about 0.4 of its atom's shortest bond.", "The values with spin–orbit coupling rest on a further run, with no atom moved and the spins started along c. All the others leave it out. A small change in an actinide's spin doesn't show that the coupling matters little.", "The moments on plutonium are the spins alone, without the orbital moment, which opposes the spin and is usually as large or larger. The real moments on plutonium, and their order, may be quite different, or they may vanish. With five 5f electrons plutonium's real moment is about 1 μB at most, and with six it is zero, so a larger spin here doesn't mean a larger real moment.", "In our tests on five chlorides and bromides, the gap in r²SCAN with a U was up to 1.5 eV too narrow. We have tested no fluoride, whose gap may be several eV too narrow."], "caution": "Some of these results are doubtful; see the notes after them.", "structure": {"cell": {"a": 5.207, "c": 10.32}, "sites": [["Li", "2c", "1/3", "2/3", 0.25], ["Pu", "2b", 0, 0, 0], ["V", "2d", "2/3", "1/3", 0.25], ["F", "12i", 0.0067, 0.3525, 0.1391]], "relaxed_in": "r²SCAN+U (U = 1 eV on Pu and 1 eV on V)", "starting_structure": "a calculated one from the Alexandria database"}, "values": {"magnetic_order": "ferromagnetic", "kind_of_order_is_decided_in_this_method": true, "net_moment_μB_per_formula_unit": 8.0, "magnetisation_T": 0.77, "site_moments_μB": {"Pu": 4.44, "V": 2.25}, "with_spin_orbit": {"sizes_of_spin_moments_μB": {"Pu": 4.29, "V": 2.25}, "net_spin_moment_μB_per_formula_unit": 7.86}, "without_it_on_the_same_k_points": {"sizes_of_spin_moments_μB": {"Pu": 4.44, "V": 2.25}, "net_spin_moment_μB_per_formula_unit": 8.0}, "list_of_orders": [{"order": "parallel spins", "energy_meV_per_magnetic_atom": 0}, {"order": "spins opposed in none of the Pu–V pairs at 3.94 Å, all at 3.98 Å and none of the V–V pairs at 5.95 Å", "energy_meV_per_magnetic_atom": 0.8}, {"order": "spins opposed in 1/4 of the Pu–V pairs at 3.94 Å, half at 3.98 Å and half of the V–V pairs at 5.95 Å", "energy_meV_per_magnetic_atom": 3.0}, {"order": "spins opposed in all of the Pu–V pairs at 3.94 Å, half at 3.98 Å and all of the V–V pairs at 5.95 Å", "energy_meV_per_magnetic_atom": 5.3}, {"order": "Pu opposed to V (spins opposed in all of the Pu–V pairs at 3.94 Å, all at 3.98 Å and none of the V–V pairs at 5.95 Å)", "energy_meV_per_magnetic_atom": 12.2}]}, "ground_state": {"method": "r²SCAN+U", "program": "dft", "energy_above_hull_meV_per_atom": 68}, "notes_on_the_results": {"notes": ["By their coarse meshes of k-points, the list's energies can be several meV off.", "This is the lowest state found from 13 collinear starts. The list's distances and energies, per Pu or V atom, are from rougher runs with fewer k-points, on the structure relaxed from parallel spins. With the full k-points, and relaxed only where that promised a gain, the best other state lies 0.8 meV per Pu or V atom higher. The list leaves out further states, from +5.2 up.", "An order of the f orbitals strains the crystal by up to 0.3% and shifts atoms by up to 0.03 Å, which is averaged out in the structure that is given. Before that averaging, Pu has 6 F (2 at 2.30, 2 at 2.31 and 2 at 2.34 Å).", "The electrons with a U may settle in several states, and this is the lowest that a search found in this cell. The orbitals with a U have less symmetry than the starting structure, and the atoms were free to follow. A run that starts from free atoms' orbitals, with high parallel spins, ends instead in another insulating state. That lies 3 meV per atom above the lowest state that a search of the orbitals finds, with both on a starting guess that a learned potential had relaxed and DFT hadn't."]}}